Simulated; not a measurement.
{"material": "5 layers of MoSe₂, stacked as AbA BcB CaC BcB AbA", "series": ["5 layers of MoSe₂: the stacking changes"], "method": "Plane-wave PAW DFT in VASP, with static nuclei and a dipole correction, for a free-standing stack. It's relaxed in r²SCAN+rVV10 at 380 eV and 12×12 k-points, and again in each of rev-vdW-DF2, optB86b-vdW and LDA, on that method's own lattice. The lattice is the lone layer's. HSE06-D3(BJ) gives single points on the r²SCAN+rVV10 structures, at 350 eV and 6×6 k-points. Levels are generalised Kohn–Sham ones, on the mesh and the lines of symmetry, or for HSE06 on its mesh and at the main method's edges and valleys. Spin–orbit coupling is left out unless it's named, and starts with spin were tried in r²SCAN+rVV10. Each layer's type of structure is assumed, and it may never have been made in that form. The stacking is chosen, and keeps its threefold symmetry. It needn't be the lowest. The FFT grids are set by hand, so that compared runs share them, and VASP warns wherever one is under its accurate size.", "definitions": "A stacking's letters are its planes' sites from the bottom, with capitals for the anions and a space between layers. Two layers are parallel if the sites run the same way from the first plane of each to its second. The binding energy is against the layers alone on the same lattice, per area of one interface, and a spacing is between the facing planes of atoms. The potential's step is the electrostatic potential in the vacuum above less that below, and so is positive where the dipole points up. An electron's vacuum level is that much higher below than above. The polarisation is the dipole per area, which is ε₀ times the step. The moved electrons are those that cross the middle of a gap as the layers are put together.", "known_errors": ["Against measurements, r²SCAN+rVV10's mean absolute error, as a share of their mean, is 16% for the steps of BN's and four dichalcogenides' parallel stacks of 2 to 6 layers (chiefly Wang et al., arXiv:2108.07659, and Cao et al., arXiv:2407.20303; 14 values, mostly too low; 18% in changes between like cases, with 13 of 16 the right way; mark met); 0.3% for hexagonal layers' lattice constants, against their bulk crystals' (11 values, mostly too high; 2.2% in changes between like cases, with 53 of 53 the right way; mark met); 1.6% for the distances between layers' middles, against their bulk crystals' (13 values, mostly too high; 3.4% in changes between like cases, with 67 of 67 the right way; mark met). The marks are our own, and were set beforehand.", "r²SCAN+rVV10's steps are 10% off measured ones in bilayers and 20% in thicker stacks, for BN and dichalcogenides. It puts MoS₂'s above those of WS₂, MoSe₂ and WSe₂, where the one study of all four puts it lowest.", "The LDA has no long-range dispersion. Its binding energies in an early sample of bilayers differ from r²SCAN+rVV10's by 34% (144 cases, mostly below, and 50% at worst).", "Band edges and gaps weren't checked against measurements. These methods' gaps, HSE06's included, are usually under a free layer's quasiparticle gap."], "layers": [{"layer": "MoSe₂", "structure": "trigonal prismatic (H)", "r²SCAN+rVV10": {"own_lattice_constant_A": 3.302, "strain_percent": 0.0, "size_of_its_own_step_V": 0.0}}], "each_layer_against_the_one_below": ["parallel", "parallel", "parallel", "parallel"], "lattice_constant_A": {"r²SCAN+rVV10": 3.302, "rev-vdW-DF2": 3.294, "optB86b-vdW": 3.291, "LDA": 3.244}, "binding_energy_meV_per_A2": {"r²SCAN+rVV10": 21.74, "LDA": 12.87}, "spacings_from_the_bottom_A": {"r²SCAN+rVV10": [3.249, 3.243, 3.243, 3.249], "rev-vdW-DF2": [3.153, 3.153, 3.153, 3.153], "optB86b-vdW": [3.167, 3.167, 3.167, 3.167], "LDA": [3.038, 3.046, 3.046, 3.038]}, "potential's_step_mV": {"r²SCAN+rVV10": 0.0, "rev-vdW-DF2": 0.0, "optB86b-vdW": 0.0, "LDA": 0.0, "HSE06-D3(BJ)": 0.0}, "methods_agree_on_its_sign": "too small to tell", "polarisation_pC_per_m": {"r²SCAN+rVV10": 0.0, "rev-vdW-DF2": 0.0, "optB86b-vdW": 0.0, "LDA": 0.0, "HSE06-D3(BJ)": 0.0}, "rise_of_the_mean_potential_at_the_atoms_from_each_layer_to_the_next_mV": {"r²SCAN+rVV10": [-40.6, -47.6, 47.6, 40.6], "rev-vdW-DF2": [-43.5, -52.1, 52.1, 43.5], "rev-vdW-DF2 with spin–orbit coupling": [-43.7, -52.0, 52.0, 43.7], "optB86b-vdW": [-42.0, -49.7, 49.7, 42.0], "LDA": [-53.8, -64.8, 64.8, 53.8], "HSE06": [-38.9, -46.3, 46.3, 38.9]}, "electrons_moved_up_across_each_gap_1e12_per_cm2": {"r²SCAN+rVV10": [1.42, 1.52, -1.52, -1.42]}, "gap_eV": {"r²SCAN+rVV10": 1.088, "rev-vdW-DF2": 0.901, "rev-vdW-DF2 with spin–orbit coupling": 0.88, "optB86b-vdW": 0.928, "LDA": 0.81, "HSE06": 1.504}, "valence_and_conduction_edges_against_the_vacuum_above_eV": {"r²SCAN+rVV10": [-5.158, -4.07], "rev-vdW-DF2": [-5.147, -4.245], "rev-vdW-DF2 with spin–orbit coupling": [-5.13, -4.25], "optB86b-vdW": [-5.117, -4.188], "LDA": [-5.081, -4.271], "HSE06": [-5.358, -3.854]}, "their_places": {"r²SCAN+rVV10": ["Γ, with 3%, 24%, 45%, 24% and 3% on the layers from the bottom", "0.56 of the way from Γ to K, with 13%, 25%, 24%, 25% and 13% on the layers from the bottom"], "rev-vdW-DF2 with spin–orbit coupling": ["Γ, with 3%, 24%, 46%, 24% and 3% on the layers from the bottom", "0.56 of the way from Γ to K, with 14%, 24%, 23%, 24% and 14% on the layers from the bottom"], "HSE06": ["Γ, with 4%, 24%, 44%, 24% and 4% on the layers from the bottom", "0.56 of the way from Γ to K, with 13%, 25%, 25%, 25% and 13% on the layers from the bottom"]}, "r²SCAN+rVV10_structure": {"cell_A": [[2.8598, -1.6511, 0.0], [2.8598, 1.6511, 0.0], [0.0, 0.0, 44.0]], "fractional_positions": {"Se": "0.0000 0.0000 0.1637; 0.0000 0.0000 0.2392; 0.3333 0.3333 0.3130; 0.3333 0.3333 0.3885; 0.6667 0.6667 0.4622; 0.6667 0.6667 0.5378; 0.3333 0.3333 0.6115; 0.3333 0.3333 0.6870; 0.0000 0.0000 0.7608; 0.0000 0.0000 0.8363", "Mo": "0.3333 0.3333 0.2014; 0.6667 0.6667 0.3508; 0.0000 0.0000 0.5000; 0.6667 0.6667 0.6492; 0.3333 0.3333 0.7986"}}, "run_times": ["r²SCAN+rVV10 relaxation in VASP, 3 runs (3 atoms): 43 to 157 s each on 8 vCPUs (AMD EPYC).", "r²SCAN+rVV10 relaxation in VASP (15 atoms): 1,102 s on 16 vCPUs (AMD EPYC).", "r²SCAN+rVV10 single point and bands in VASP (15 atoms): 426 s on 32 vCPUs (AMD EPYC).", "rev-vdW-DF2 relaxation in VASP, 2 runs (3 atoms): 66 to 89 s each on 8 vCPUs (AMD EPYC).", "rev-vdW-DF2 relaxation in VASP (15 atoms): 385 s on 16 vCPUs (Intel Xeon).", "rev-vdW-DF2 single point and bands in VASP (15 atoms): 175 s on 16 vCPUs (AMD EPYC).", "rev-vdW-DF2 single point and bands with spin–orbit coupling in VASP (15 atoms): 998 s on 32 vCPUs (AMD EPYC).", "optB86b-vdW relaxation in VASP, 2 runs (3 atoms): 65 to 77 s each on 8 vCPUs (AMD EPYC).", "optB86b-vdW relaxation in VASP (15 atoms): 416 s on 16 vCPUs (AMD EPYC).", "optB86b-vdW single point and bands in VASP (15 atoms): 176 s on 16 vCPUs (AMD EPYC).", "LDA relaxation in VASP, 2 runs (3 atoms): 22 to 33 s each on 8 vCPUs (AMD EPYC, Intel Xeon).", "LDA relaxation in VASP (15 atoms): 345 s on 16 vCPUs (Intel Xeon).", "LDA single point and bands in VASP (15 atoms): 268 s on 16 vCPUs (AMD EPYC).", "r²SCAN+rVV10 single points with spin in VASP (15 atoms): 1,025 s on 16 vCPUs (AMD EPYC).", "r²SCAN+rVV10 single points of the layers, together and alone, in VASP (15 atoms): 514 s on 16 vCPUs (AMD EPYC).", "HSE06-D3(BJ) single point in VASP (15 atoms): 1,026 s on 32 vCPUs (AMD EPYC)."]}